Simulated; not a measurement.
{"formula": "CdP2", "space_group": "Pna2_1", "property": "point defect", "of": {"defect": "P vacancy", "site": ["P", "4a", 0.0065, 0.726, 0.1489]}, "method": {"name": "r²SCAN supercell at one k-point, searched from several starting structures in PBEsol, corrected for its size, and set against HSE06's band edges", "program": "VASP 6.6.1, with our DFT code for the band edges and the permittivity, and pydefect 0.10.1 for the correction", "known_error": "This sort of defect wasn't checked systematically, but donors' levels deeper than 0.1 eV were 0.4 eV from measured ones on average, and anion vacancies' 0.6 eV; formation energies were 0.5 eV off for Schottky and Frenkel pairs, nearly all in halides, and a like calculation of neutral oxygen vacancies was 0.8 eV off."}, "notes": ["The remaining notes are on the crystal's structure and ground state.", "The gap in r²SCAN is typically 20 to 30% too narrow, by our tests."], "caution": "Some of these results are doubtful; see the notes after them.", "structure": {"cell": {"a": 9.931, "b": 5.434, "c": 5.202}, "sites": [["Cd", "4a", 0.1522, 0.1009, 0], ["P", "4a", 0.0065, 0.726, 0.1489], ["P", "4a", 0.12, 0.4409, 0.3456]], "relaxed_in": "r²SCAN", "starting_structure": "a measured one from the Crystallography Open Database"}, "values": {"host_band_gap_eV": 2.11, "stable_charges": [1, 0, -1, -2, -3], "transition_levels": [{"charges": "+1/0", "above_valence_band_eV": 0.93, "below_conduction_band_eV": 1.19}, {"charges": "0/-1", "above_valence_band_eV": 1.08, "below_conduction_band_eV": 1.03}, {"charges": "-1/-2", "above_valence_band_eV": 1.9, "below_conduction_band_eV": 0.21}, {"charges": "-2/-3", "above_valence_band_eV": 2.05, "below_conduction_band_eV": 0.06}], "formation_energy_with_fermi_level_at_valence_band_top_eV": {"+2": 1.54, "+1": 1.06, "0": 1.98, "-1": 3.06, "-2": 4.97, "-3": 7.02}, "formation_energy_with_fermi_level_in_mid_gap_eV": 1.98, "growth_for_these_energies": {"favours_the_defect": "most", "chemical_potentials_from_elements_at_0_K_eV": {"P": -0.27}, "in_equilibrium_with": ["solid Cd₃P₂ from the Materials Project"]}, "opposite_growth": {"chemical_potentials_from_elements_at_0_K_eV": {"P": -0.05}, "in_equilibrium_with": ["solid CdP₄ from the Materials Project"], "adds_to_formation_energy_eV": 0.22}, "unpaired_electrons": {"+1": 0, "0": 1, "-1": 0, "-2": 1, "-3": 0}, "capture_of_a_carrier": {"charge_before": -1, "captures": "hole", "zero_phonon_line_eV": 1.08, "relaxation_energy_eV": 0.38, "mean_phonon_energy_meV": 15, "huang_rhys_factor": null, "classical_barrier_to_nonradiative_capture_eV": 0.33, "emission_peak_if_radiative_eV": 0.7, "emission_width_at_300_K_eV": 0.33}}, "ground_state": {"method": "r²SCAN", "program": "our DFT code", "energy_above_hull_meV_per_atom": 0, "magnetic_order": "none"}, "notes_on_the_results": {"notes": ["Charges from +3 to −3 were calculated, in a supercell of 48 atoms whose images lie 10.9 Å apart. There, at one mean-value k-point, away from Γ, VASP relaxed 27 defect structures with PBEsol, and then, with r²SCAN, the best at each charge that the defect held. A relaxation stops, often at its first step in the second functional, once it is predicted to gain under 4 meV more in the first or 8 meV in the second, and that gain is counted. One that runs out of steps may have up to 50 meV left. The size correction (after Kumagai and Oba) uses a static permittivity of 10.4 to 11.0 by axis. Of two sites it is on the one that is lowest at a charge of +1, by 0.11 eV in PBEsol. Its other charges were started only there, and on another site its levels may differ.", "Aligned by the mean electrostatic potential, HSE06's valence-band top lies 0.28 eV below r²SCAN's, and its conduction-band bottom 0.20 eV above r²SCAN's, whose gap is 1.64 eV with the supercell's settings. Unless it is said below, a deep level stays put while those edges move, so its depth changes by that edge's shift.", "At a charge of +1, its 2 nearest P (at first 2.17 to 2.21 Å away) move about 0.5 Å inwards, and its 2 nearest Cd (at first 2.59 to 2.62 Å away) move about 0.45 Å outwards. At a charge of 0, with one unpaired electron and 43% of the atoms' spin on one P, its 2 nearest P (at first 2.17 to 2.21 Å away) move by 0.1 to 0.4 Å inwards, and its 2 nearest Cd (at first 2.59 to 2.62 Å away) move about 0.25 Å outwards. At a charge of −1, one Cd atom nearby moves 1.1 Å towards the site, and then has 5 P at 2.75 to 3.13 Å. At a charge of −2, with one unpaired electron and 59% of the atoms' spin on two Cd and two P, one Cd atom nearby moves 2.0 Å, into the empty site, and then has 2 P at 2.55 to 2.60 Å and 1 Cd at 2.90 Å. At a charge of −3, one Cd atom nearby moves 2.2 Å, into the empty site, and then has 2 P at 2.58 to 2.64 Å and 1 Cd at 2.68 Å.", "At a charge of −1 the defect can capture a hole from the valence-band top, which frees 1.08 eV. The atoms then move, by 14.6 amu^½ Å in mass-weighted distance, and give 0.38 eV to phonons, so the emission peaks at 0.70 eV. Of that relaxation, 0.03 eV is the correction for the cell's size, mostly for the ions' polarisation beyond it. The motion and its forces are only those within the cell. By the forces that set off that motion, the phonons' mean energy is 15 meV, and so the Huang–Rhys factor is 25. That makes the band 0.18 eV wide at half its height in the cold, and 0.33 eV at 300 K. The two states' parabolas cross 0.33 eV up, which is the classical barrier to capture without light. Any error in HSE06's gap passes into these energies. Stiff modes rule the phonons' mean energy, and far softer ones the atoms' motion, so that Huang–Rhys factor can't be trusted. In our tests in GaN, this method's emission peaks were 0.15 to 0.9 eV too low.", "That near the conduction-band bottom, and at so high a charge, (−1/−2) and (−2/−3) may not lie in the gap at all, given the error of the correction for the cell's size.", "These numbers aren't settled, and are only for information. With the Fermi level at the valence-band top, the formation energy came out at 2.17 eV at a charge of +3.", "At a charge of +2, where it isn't stable, the last carriers may be the band's own, which only so small a cell holds near the defect. The size correction reaches 1.9 eV, so the energy at a charge of −3 is less sure. The level (−2/−3) lies inside r²SCAN's own conduction band, and would leave the gap if it moved with that edge to HSE06's. The charges 0 and −2 are stable by 0.08 eV at most, which is within this method's error, so they may not all be stable. At a charge of −2 and −3 it has in effect become Cd on P's site beside a vacancy of Cd. No barrier to that change was calculated, so a plain vacancy may persist, with other levels. Only the nearest neighbours are listed, so longer bonds may be left out.", "Another form of this crystal is 1 meV per atom lower, so this one may be unstable to a distortion that this supercell can't hold."]}, "run_times": {"this_property": ["Our DFT code, r²SCAN single point (12 atoms, 36 k-points): 11 s on 4 vCPUs (AMD EPYC).", "Our DFT code, HSE06 single point with band energies (12 atoms, 54 k-points, bands at 8 k-points): 2.1 min on 16 vCPUs (AMD EPYC).", "Our DFT code, r²SCAN single point with band energies (12 atoms, 64 k-points, bands at 4 k-points): 14 s on 4 vCPUs (AMD EPYC).", "Our DFT code, r²SCAN DFPT Γ-point phonons, permittivity and Born charges with their ground state (12 atoms, 75 k-points, 75-point k-mesh for the density and further k-points of its own for the field's response): 48 s on 16 vCPUs (AMD EPYC).", "pydefect, finite-size charge corrections, 31 runs: 2 to 3 s each on 4 vCPUs, summing to 63 s.", "Its runs, timed or not, include those on the perfect crystal, and any on an element, but not those behind its hull of competing phases."]}}